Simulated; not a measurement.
{"formula": "SrRu2IrGa4", "space_group": "R-3m", "property": "optical response and colour of a metal", "method": {"name": "r²SCAN", "program": "dft", "known_error": "In our tests on 21 metals, its reflectance near 633 nm missed the measured one by 4 percentage points in the median, but by 19 to 28 in copper, TiN and AuAl₂, and in an earlier test by 38 in VN."}, "notes": ["The spectrum is that of independent particles, without local fields or spin–orbit coupling. The free electrons' damping isn't calculated, but taken as 0.1 eV. The transitions between bands are smeared by 0.1 eV, and their lifetimes, which would smooth peaks and dips, are left out.", "A reflectance is a flat surface's at normal incidence, and the colour is that of its mirror reflection in daylight. They and ε are means over polarisations. The film is free-standing and has that mean ε, and the sunlight is AM1.5G. The sphere is far smaller than the wavelength, and a value for a range is a mean over photon energy.", "The lowest plasmon is taken as the first energy at which ε₁ rises through zero with an ε₂ under 2, or under 5 if that zero is sharp. The strongest peak of energy loss can lie far higher. Over 8 eV ε₁ often grazes zero, so the plasmon can be many eV wide, and another zero could have counted. Its energy hasn't been tested against measurement."], "structure": {"cell": {"a": 4.214, "c": 27.794}, "sites": [["Sr", "3a", 0, 0, 0], ["Ru", "6c", 0, 0, 0.2298], ["Ir", "3b", 0, 0, 0.5], ["Ga", "6c", 0, 0, 0.1328], ["Ga", "6c", 0, 0, 0.4087]], "relaxed_in": "r²SCAN", "starting_structure": "a calculated one from the Alexandria database"}, "values": {"unscreened_plasma_energy_of_free_electrons_eV": 4.09, "least_unscreened_plasma_energy_over_polarisations_eV": 0.99, "polarisation_of_plasmon_and_onset": "across c", "lowest_plasmon_eV": 16.23, "interband_onset_eV": null, "reflectance_percent": {"450 nm": 43, "550 nm": 46, "633 nm": 46, "650 nm": 47}, "permittivity_at_633_nm": {"ε1": 0.8, "ε2": 13}, "interband_ε2": {"0.5 eV": 31, "0.75 eV": 34, "1 eV": 22, "1.25 eV": 22, "1.5 eV": 23, "2 eV": 13, "3 eV": 12, "5 eV": 5.7}, "colour_CIELAB": {"L*": 73, "a*": -2, "b*": 2, "C*": 3}, "sunlight_absorbed_by_an_opaque_piece_percent": 46, "daylight_through_a_10_nm_film_percent": 32, "width_of_hyperbolic_range_eV": 0.18, "absorption_of_a_small_sphere_in_water_um2_per_um3": {"400 to 700 nm": 18, "700 to 1350 nm": 5.9}, "mean_interband_ε2_from_800_to_2500_nm": 27}, "ground_state": {"method": "r²SCAN", "program": "dft", "energy_above_hull_meV_per_atom": 109, "magnetic_order": "none"}, "notes_on_the_results": {"notes": ["The free electrons' plasma energy is 4.09 eV (5.0 across c and 1.0 along c). The plasmon is given for light polarised across c, where the crystal conducts best. That polarisation's ε₁ first rises through zero at 1.99 eV, but with an ε₂ of 13 that is too damped to count as a plasmon. The lowest zero that is sharp, or has little loss, is the plasmon at 16.23 eV.", "Up to 8 eV, the mean ε₂ of the transitions between bands has local peaks of 38 at 0.6 eV and 8.6 at 7.3 eV. For light polarised across c, the ε₂ of the transitions between bands is already over 1 at 0.3 eV, the lowest energy that is looked at, so no onset is given. A clear window, in which it stays under 1 just above the plasmon, is looked for only where the plasmon lies under 5 eV.", "At 633 nm, by axis, ε is −0.63 + 13i across c and 3.6 + 12i along c. Depending on the polarisation, it reflects 48% across c and 41% along c, a contrast of 6 points by the unrounded values.", "Between 0.5 and 5 eV, a small sphere of it in water absorbs with its most prominent peak at 4.60 eV, where its cross-section for each volume is 58 μm² per μm³ and ε is 0.39 + 4.9i. The sphere's plasmon needs ε₁ near −3.5 and a small ε₂.", "From 0.3 eV, the lowest energy that is looked at, to 0.48 eV the crystal is hyperbolic: ε₁ is negative for one polarisation and positive for another, and in both larger in size than ε₂. The loss matters least at 0.30 eV, where ε is −197 + 132i across c and 19 + 6.6i along c. Its upper end is set by the negative ε₁, and just beyond it ε is −60 + 63i across c."]}, "run_times": {"this_property": ["r²SCAN single point with independent-particle optics (8 atoms, 400 k-points, 120 bands, k·p interpolation between the k-points): 78 s on 4 vCPUs (Intel Xeon)."]}}